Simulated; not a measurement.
{"formula": "Ba3CrO6", "space_group": "Cmc2_1", "property": "electric field gradients and quadrupole couplings", "method": {"name": "r²SCAN", "program": "dft", "known_error": "In our tests on 74 crystals, 83 quadrupole couplings of various elements lay typically 10% from the measured ones, and within 25% four times in five, though small ones can be far off."}, "notes": ["The gradients are for atoms at rest. Vzz is the tensor's principal value of largest size. A coupling is the size of eQVzz/h, for the isotope's tabulated quadrupole moment Q (Stone, IAEA, INDC(NDS)-0833, 2021). A site's number counts its element's sites in the structure's order."], "values": {"sites": {"Ba1": {"Vzz_1e21_V_per_m2": 13.1, "asymmetry": 0.25, "isotope": "137Ba", "quadrupole_coupling_size_MHz": 74.5, "highest_NQR_line_MHz": 37.7}, "Ba2": {"Vzz_1e21_V_per_m2": 11.8, "asymmetry": 0.11, "isotope": "137Ba", "quadrupole_coupling_size_MHz": 67.2, "highest_NQR_line_MHz": 33.7}, "Cr": {"Vzz_1e21_V_per_m2": -1.91, "asymmetry": 0.09, "isotope": "53Cr", "quadrupole_coupling_size_MHz": 6.93, "highest_NQR_line_MHz": 3.47}, "O1": {"Vzz_1e21_V_per_m2": 3.06, "asymmetry": 0.12, "Vzz_axis": "towards a neighbouring Cr", "isotope": "17O", "quadrupole_coupling_size_MHz": 1.89, "highest_NQR_line_MHz": 0.567}, "O2": {"Vzz_1e21_V_per_m2": 3.25, "asymmetry": 0.04, "Vzz_axis": "towards a neighbouring Cr", "isotope": "17O", "quadrupole_coupling_size_MHz": 2.01, "highest_NQR_line_MHz": 0.603}, "O3": {"Vzz_1e21_V_per_m2": 3.29, "asymmetry": 0.18, "Vzz_axis": "towards a neighbouring Cr", "isotope": "17O", "quadrupole_coupling_size_MHz": 2.04, "highest_NQR_line_MHz": 0.608}, "O4": {"Vzz_1e21_V_per_m2": -1.15, "asymmetry": 0.7, "Vzz_axis": "at 38° to its shortest bond (to Ba)", "isotope": "17O", "quadrupole_coupling_size_MHz": 0.712, "highest_NQR_line_MHz": 0.198}}}, "structure": {"cell": {"a": 10.083, "b": 12.743, "c": 6.285}, "sites": [["Ba", "4a", 0, 0.0964, 0], ["Ba", "8b", 0.206, 0.4017, 0.0157], ["Cr", "4a", 0, 0.3142, 0.5646], ["O", "4a", 0, 0.3038, 0.3037], ["O", "4a", 0, 0.4385, 0.6426], ["O", "8b", 0.1315, 0.2579, 0.6694], ["O", "8b", 0.1624, 0.0046, 0.2599]], "relaxed_in": "r²SCAN", "starting_structure": "a calculated one from the Alexandria database"}, "ground_state": {"method": "r²SCAN", "program": "dft", "energy_above_hull_meV_per_atom": 18, "magnetic_order": "none"}, "notes_on_the_results": {"notes": ["By Löwdin's projections, O1's p orbital along the axis of Vzz holds 1.51 electrons, and the two across it 1.62 each on average; O2's p orbital along the axis of Vzz holds 1.51 electrons, and the two across it 1.62 each on average; O3's p orbital along the axis of Vzz holds 1.50 electrons, and the two across it 1.62 each on average. These counts move charge from anions to cations, so they compare only between sites with like neighbours, and to about 0.03 electron. In our tests an imbalance of under 0.2 electron followed the gradient poorly.", "The remaining notes are on the crystal's structure and ground state.", "At its size, the gap in r²SCAN is typically 20 to 40% too narrow, by our tests, and can be under half the real one."]}, "run_times": {"this_property": ["r²SCAN single point with electric field gradients (20 atoms, 90 k-points): 43 s on 4 vCPUs (AMD EPYC).", "r²SCAN single point (20 atoms, 90 k-points): 68 s on 4 vCPUs (AMD EPYC).", "Together these used 7.4 vCPU-minutes."]}}